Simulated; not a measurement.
{"formula": "Cs2Li2CeO4", "space_group": "C2/m", "property": "orbital make-up of the electronic states", "method": {"name": "r²SCAN, with Löwdin's projections of the states", "program": "our DFT code", "known_error": "In our tests on 61 crystals, our DFT code and VASP agreed within 0.05 eV on a centre and 1 point on a share nine times in ten, but another choice of orbitals often changes a share by 10 to 60% of itself, and typically moves a centre by 0.1 eV, or by 0.3 for an early metal's d and 0.7 for a metal's p."}, "notes": ["Our DFT code projects the states on free atoms' orbitals, made orthogonal by Löwdin's method, and our own script averages over energy, so counts and shares are approximate.", "A shell's centre is the mean energy of the middle 80% of its filled states, over all its element's atoms, and its marks are the means around their 10% and 90% points. Its count includes its share of the bonds, so a formally empty shell has one too.", "What a shell has below the lowest energy that is counted, as in the 2s bands of N, O and F, is left out, so its count can be short.", "Energies are from the valence-band top, and states are counted down to −12 eV, or −17 for Cs 5p. A shell may have gaps between its marks, so its centre is a mean and needn't be a level. Weight in a distant band can pull a mark far out, and the centre too.", "The shares of the highest filled and the lowest empty state are means over any states that are degenerate with them. Those within 0.3 eV can differ, since a flatter band nearby can outweigh that state.", "The rest of the states lies in shells that aren't named, such as most elements' outer s, or in no orbital, as between the atoms. Most metals' empty p shells aren't projected on, so their neighbours' counts and shares take in part of that weight.", "The empty d shell of Cs isn't projected on, so the other atoms' shares take in part of that weight.", "The d shell of Ce is wide enough to take in part of the neighbours' states, so its weight in the filled states can be too high.", "These states are calculated without spin–orbit coupling, which would split Ce 4f and Cs 5p.", "The remaining notes are on the crystal's structure and ground state.", "The gap in r²SCAN is typically 20 to 30% too narrow, by our tests."], "structure": {"cell": {"a": 12.782, "b": 3.612, "c": 6.92, "beta": 109.87}, "sites": [["Cs", "4i", 0.1454, 0, 0.5805], ["Li", "4i", 0.3188, 0, 0.0176], ["Ce", "2a", 0, 0, 0], ["O", "4i", 0.1861, 0, 0.1081], ["O", "4i", 0.4799, 0, 0.1949]], "relaxed_in": "r²SCAN", "starting_structure": "a calculated one from the Alexandria database"}, "values": {"filled_shells": {"Cs 5p": {"electrons_per_atom": 5.9, "centre_eV": -7.87, "lower_mark_eV": -8.9, "upper_mark_eV": -7.0}, "Ce 5d": {"electrons_per_atom": 1.5, "centre_eV": -1.91, "lower_mark_eV": -3.0, "upper_mark_eV": -1.0}, "Ce 4f": {"electrons_per_atom": 0.9, "centre_eV": -0.68, "lower_mark_eV": -1.5, "upper_mark_eV": -0.2}, "O 2p": {"electrons_per_atom": 5.0, "centre_eV": -1.09, "lower_mark_eV": -2.1, "upper_mark_eV": -0.3}}, "shares_within_0.3_eV_of_the_valence_band_top_percent": {"O 2p": 86, "Ce 4f": 7, "the rest": 7}, "shares_within_0.3_eV_of_the_conduction_band_bottom_percent": {"Ce 4f": 98, "O 2p": 1, "the rest": 1}, "shares_of_the_highest_filled_state_percent": {"O 2p": 82, "Ce 4f": 10, "the rest": 8}, "shares_of_the_lowest_empty_state_percent": {"Ce 4f": 99, "the rest": 1}}, "ground_state": {"method": "r²SCAN", "program": "our DFT code", "energy_above_hull_meV_per_atom": 0, "magnetic_order": "none"}, "notes_on_the_results": {"notes": ["The highest energy at which Cs 5p holds most of the states is −6.68 eV, and the next band begins 4.10 eV above that."]}, "run_times": {"this_property": ["Our DFT code, r²SCAN single point with density of states (9 atoms, 196 k-points, 2,304-point k-mesh for the density of states): 37 s on 16 vCPUs (Intel Xeon)."]}}